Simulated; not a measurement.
{"material": "amorphous SiO₂/largely crystalline HfO₂ with an oxide layer of 50% Ge and 50% La", "family": "dipole layers between amorphous silica and largely crystalline hafnia", "design": {"dopant": "Ge", "codopant": "La", "share": 50}, "added_cations_1e14_per_cm2": {"Ge": 3.63, "La": 3.63}, "method": "Learned potentials made this structure. NEP89 quenched the two films, and PET-MAD relaxed them, and then, with every mass set to 25 u, melted the middle of the stack at 5000 K, held it at 3200 K for 4.5 ps, cooled it to 1400 K in 9 ps and then to 100 K, and relaxed it. r²SCAN at 500 eV (PAW, Γ point, dipole correction) then relaxed it for up to 12 steps, towards 0.12 eV/Å. Atoms tagged 0 stayed where the potentials put them, and those tagged 2 moved as one body. The undoped stacks' and crystalline oxides' values were calculated beforehand in the DFT code, with the same PAW files. A threshold shift is the vacuum step of a blank, which is the same stack with a layer of HfO₂, less this stack's.", "check_against_measurements": "This method missed its check: for six elements, differences between mean shifts were 0.32 V off, where 0.25 was allowed and predicting no change gives 0.44. That supports a large change's direction, and not its size. The other quantities are unchecked. No measured shift was compared for Ge.", "limits": "There is no silicon channel, gate metal or fixed charge, and the layer was put at the interface by hand. The potentials have no explicit long-range electrostatics. PET-MAD's energies favour large dipoles more than r²SCAN's do, so it probably exaggerates differences between layers. The slab's free faces can set its gap. The melt's height is fixed by an assumed volume for each oxide, which the added thickness mostly repeats.", "note": "This is one small glass. Its step scatters from glass to glass by 0.6 to 1.2 V, depending on the layer, so only the mean of many is a prediction. A state's shares are as the DFT code divides it among the atoms, and another division would give other shares.", "zero_of_the_shifts": "The blank only adds HfO₂ to HfO₂, which should shift nothing, yet its vacuum step lies 0.26 ± 0.05 V from that of the stack with no layer, for an unknown cause. So the zero of these shifts is unsure by about that much, and those from the blank were mostly more negative than the measured ones.", "threshold_shift_of_all_cells_V": {"mean": -0.325, "standard_error": 0.071, "cells": 128, "mean_from_the_stack_with_no_layer": -0.06}, "r2SCAN": {"vacuum_step_hafnia_less_silica_eV": -2.698, "slab_gap_eV": 2.834, "highest_filled_state_shares": {"O": 0.94, "Si": 0.03, "Hf": 0.0, "La": 0.02, "Ge": 0.0}, "lowest_empty_state_shares": {"O": 0.52, "Si": 0.0, "Hf": 0.21, "La": 0.0, "Ge": 0.27}, "threshold_shift_V": 1.058, "largest_force_left_eV_per_angstrom": 0.639, "dopants": {"Ge": {"effective_coordination_number": 3.87, "oxygen_bond_angstrom": 1.749, "share_of_its_oxygens_on_Si": 0.38, "share_of_its_oxygens_on_Hf": 0.56}, "La": {"effective_coordination_number": 5.38, "oxygen_bond_angstrom": 2.415, "share_of_its_oxygens_on_Si": 0.56, "share_of_its_oxygens_on_Hf": 0.38}}, "Si_O_Si_bridges": 39, "oxygens_on_one_Si": 18, "O_O_bonds": 0}, "HSE06_on_that_structure": {"vacuum_step_hafnia_less_silica_eV": -2.896, "slab_gap_eV": 3.875}, "structure_from_the_learned_potentials": {"cell_angstrom": [10.5, 10.5, 29.0], "elements": "O O Si O Si O Si O O O O Si O Si O O Si O O O O O O Si O O O O Si O O O Si Si Si O O Si O O Si O Si O O Si Si O O Si O Si Si O Si Si O O O O O O O O O O O Si O O Si Si O O Hf Hf O O O Hf Hf O O O O Hf Hf O Hf O Hf Hf O O O O O O O Hf Hf O O O O O O O O O Hf Hf O O O Hf Hf O O Hf O Hf O O O O Hf O Hf Hf O Hf Hf O O O O O Hf O Hf O O O La O O O O Ge Ge Ge La O O O La O Ge O O O O O O La", "tags": "0000110011101101010100000011000010000101101100111010111101000110010010101112212211121221222121112122111121111221121212222122211122211222121212211111111111111111111111", "positions_angstrom": [[2.664, 7.051, 7.312], [5.564, 3.476, 7.784], [6.219, 0.589, 6.814], [2.446, 10.055, 8.724], [9.614, 4.88, 16.955], [6.082, 1.929, 10.12], [6.163, 3.412, 6.283], [1.375, 8.033, 5.279], [0.142, 7.419, 12.057], [9.756, 6.707, 9.332], [3.727, 9.338, 10.9], [8.824, 4.387, 7.101], [5.509, 3.627, 12.356], [0.805, 0.919, 12.799], [7.292, 1.156, 7.926], [2.959, 7.016, 12.094], [5.41, 6.345, 5.79], [4.166, 7.026, 9.674], [6.736, 7.254, 5.48], [0.017, 9.505, 10.084], [0.376, 8.959, 7.531], [8.032, 5.595, 7.781], [9.531, 3.603, 8.341], [0.558, 3.048, 8.363], [3.46, 4.846, 8.362], [6.916, 9.828, 6.079], [6.734, 5.724, 18.315], [0.168, 9.903, 12.662], [0.179, 8.973, 5.932], [4.008, 6.889, 5.096], [3.392, 2.081, 8.384], [5.607, 4.732, 5.466], [7.16, 6.725, 17.068], [7.649, 8.38, 6.271], [3.836, 6.4, 8.239], [9.908, 4.815, 5.96], [5.872, 1.86, 5.816], [10.084, 8.865, 11.527], [5.21, 6.528, 7.388], [1.816, 7.811, 9.783], [9.016, 2.76, 11.701], [7.77, 8.082, 7.881], [5.099, 2.517, 11.259], [7.282, 7.192, 10.107], [9.162, 8.438, 5.633], [3.307, 0.58, 7.761], [8.245, 6.857, 8.823], [3.5, 9.425, 13.688], [9.348, 4.357, 11.572], [0.934, 4.253, 5.855], [4.756, 1.211, 12.16], [4.21, 3.451, 8.647], [7.314, 1.029, 9.623], [6.011, 8.235, 12.16], [1.145, 9.088, 8.966], [7.082, 8.559, 11.017], [0.987, 2.714, 5.233], [4.192, 3.451, 10.286], [1.383, 4.032, 7.384], [1.86, 5.415, 5.222], [4.829, 0.07, 7.51], [1.079, 3.292, 9.833], [8.552, 1.809, 10.403], [2.594, 0.757, 6.306], [7.766, 3.491, 6.302], [7.062, 9.974, 10.117], [0.278, 0.039, 5.426], [2.464, 6.873, 5.692], [8.513, 8.731, 11.813], [0.528, 1.597, 7.615], [3.219, 7.82, 10.729], [1.073, 1.298, 6.085], [4.984, 3.495, 20.266], [9.686, 8.15, 14.921], [4.087, 5.176, 19.35], [2.435, 8.764, 23.484], [0.965, 8.767, 22.09], [2.184, 3.247, 16.294], [8.936, 8.775, 21.883], [2.437, 1.762, 23.483], [8.388, 8.862, 19.737], [2.258, 1.196, 18.296], [3.897, 4.586, 14.771], [1.29, 0.015, 23.904], [0.848, 9.94, 16.617], [2.436, 5.26, 23.481], [10.353, 3.513, 22.368], [10.454, 3.431, 20.304], [7.69, 5.265, 23.468], [3.734, 7.013, 23.854], [5.099, 7.014, 22.378], [3.407, 2.017, 19.666], [3.733, 0.013, 23.859], [7.69, 2.202, 17.984], [9.263, 4.633, 18.529], [7.96, 2.608, 12.959], [8.936, 1.764, 21.886], [3.007, 7.092, 15.38], [0.968, 5.263, 22.085], [5.097, 0.014, 22.38], [8.025, 5.401, 19.953], [2.506, 9.279, 19.407], [4.88, 0.58, 20.16], [10.148, 1.477, 17.971], [3.682, 8.768, 21.898], [4.723, 7.114, 20.167], [10.284, 0.196, 20.268], [4.781, 2.32, 18.134], [6.161, 6.998, 15.886], [6.211, 8.765, 22.084], [5.1, 3.513, 22.378], [4.469, 3.204, 16.136], [7.607, 3.312, 20.226], [6.214, 1.762, 22.091], [7.461, 7.257, 20.295], [10.355, 7.014, 22.366], [0.93, 10.207, 18.635], [8.986, 7.017, 23.836], [6.543, 0.012, 23.902], [7.688, 8.766, 23.47], [8.939, 5.266, 21.883], [0.755, 5.129, 19.415], [1.289, 3.514, 23.904], [8.985, 0.017, 23.846], [3.686, 1.761, 21.897], [9.949, 8.826, 18.452], [2.011, 1.328, 16.071], [6.251, 3.06, 15.235], [7.691, 1.763, 23.474], [10.351, 0.017, 22.371], [3.734, 3.51, 23.854], [9.353, 9.199, 16.448], [9.169, 1.951, 19.746], [6.214, 5.265, 22.084], [6.544, 3.518, 23.899], [1.292, 7.012, 23.899], [2.492, 3.894, 19.617], [8.984, 3.516, 23.839], [2.27, 5.291, 15.714], [3.685, 5.26, 21.897], [6.274, 1.9, 19.454], [0.967, 1.765, 22.089], [6.545, 7.016, 23.897], [7.662, 0.287, 19.752], [9.126, 6.186, 13.59], [1.053, 1.107, 14.379], [0.742, 5.701, 14.505], [3.898, 4.963, 17.463], [0.67, 5.362, 17.311], [8.884, 1.928, 16.746], [3.198, 7.977, 20.204], [6.688, 3.617, 13.636], [4.988, 6.918, 13.872], [7.764, 8.202, 17.626], [10.07, 6.555, 20.183], [7.035, 5.329, 13.718], [1.561, 8.155, 14.024], [10.363, 2.053, 12.234], [3.62, 10.414, 12.28], [2.175, 0.877, 11.971], [2.352, 6.495, 19.671], [3.858, 1.364, 15.644], [8.638, 0.477, 15.862], [8.582, 5.987, 16.387], [9.449, 3.479, 16.106], [0.692, 5.436, 10.486]]}, "structure_after_r2SCAN": {"cell_angstrom": [10.5, 10.5, 29.0], "elements": "O O Si O Si O Si O O O O Si O Si O O Si O O O O O O Si O O O O Si O O O Si Si Si O O Si O O Si O Si O O Si Si O O Si O Si Si O Si Si O O O O O O O O O O O Si O O Si Si O O Hf Hf O O O Hf Hf O O O O Hf Hf O Hf O Hf Hf O O O O O O O Hf Hf O O O O O O O O O Hf Hf O O O Hf Hf O O Hf O Hf O O O O Hf O Hf Hf O Hf Hf O O O O O Hf O Hf O O O La O O O O Ge Ge Ge La O O O La O Ge O O O O O O La", "tags": "0000110011101101010100000011000010000101101100111010111101000110010010101112212211121221222121112122111121111221121212222122211122211222121212211111111111111111111111", "positions_angstrom": [[2.664, 7.051, 7.312], [5.564, 3.476, 7.784], [6.219, 0.589, 6.814], [2.446, 10.055, 8.724], [9.76, 4.73, 16.466], [5.744, 1.548, 9.998], [6.163, 3.412, 6.283], [1.375, 8.033, 5.279], [0.233, 7.5, 11.878], [9.876, 6.721, 9.192], [3.854, 9.395, 11.024], [8.824, 4.387, 7.101], [6.019, 3.506, 11.997], [0.814, 1.015, 12.477], [7.292, 1.156, 7.926], [3.065, 7.104, 12.074], [5.41, 6.345, 5.79], [4.192, 7.081, 9.652], [6.736, 7.254, 5.48], [-0.015, 9.57, 10.022], [0.376, 8.959, 7.531], [8.032, 5.595, 7.781], [9.531, 3.603, 8.341], [0.558, 3.048, 8.363], [3.46, 4.846, 8.362], [6.916, 9.828, 6.079], [6.888, 5.564, 17.986], [0.241, 9.962, 12.603], [0.179, 8.973, 5.932], [4.008, 6.889, 5.096], [3.392, 2.081, 8.384], [5.607, 4.732, 5.466], [7.298, 6.582, 16.733], [7.649, 8.38, 6.271], [3.836, 6.4, 8.239], [9.908, 4.815, 5.96], [5.872, 1.86, 5.816], [10.114, 8.95, 11.478], [5.21, 6.528, 7.388], [1.872, 7.904, 9.811], [9.022, 2.799, 11.488], [7.77, 8.082, 7.881], [5.122, 2.463, 11.164], [7.458, 7.135, 10.138], [9.162, 8.438, 5.633], [3.307, 0.58, 7.761], [8.333, 6.857, 8.775], [2.957, 10.015, 13.806], [9.342, 4.392, 11.345], [0.934, 4.253, 5.855], [4.639, 1.412, 12.309], [4.21, 3.451, 8.647], [7.183, 0.954, 9.57], [6.08, 8.123, 12.113], [1.137, 9.121, 8.948], [7.157, 8.514, 10.999], [0.987, 2.714, 5.233], [4.241, 3.498, 10.286], [1.383, 4.032, 7.384], [1.86, 5.415, 5.222], [4.829, 0.07, 7.51], [1.147, 3.325, 9.799], [8.229, 1.949, 10.328], [2.594, 0.757, 6.306], [7.766, 3.491, 6.302], [7.127, 9.89, 10.076], [0.278, 0.039, 5.426], [2.464, 6.873, 5.692], [8.559, 8.759, 11.84], [0.528, 1.597, 7.615], [3.289, 7.917, 10.707], [1.073, 1.298, 6.085], [5.309, 3.366, 19.76], [9.797, 7.912, 14.639], [4.494, 5.06, 18.835], [2.768, 8.669, 22.957], [1.297, 8.672, 21.563], [2.477, 2.973, 15.826], [9.268, 8.68, 21.356], [2.77, 1.667, 22.956], [8.578, 8.719, 19.259], [2.566, 1.014, 17.701], [4.084, 4.356, 14.229], [1.622, -0.08, 23.377], [1.047, 9.747, 16.045], [2.769, 5.165, 22.954], [10.685, 3.418, 21.841], [10.79, 3.333, 19.782], [8.022, 5.17, 22.941], [4.067, 6.918, 23.326], [5.432, 6.919, 21.851], [3.683, 1.865, 19.105], [4.065, -0.082, 23.332], [7.98, 2.065, 17.534], [9.521, 4.428, 18.039], [8.346, 2.625, 12.984], [9.268, 1.669, 21.359], [3.0, 6.711, 15.06], [1.3, 5.168, 21.558], [5.429, -0.081, 21.853], [8.341, 5.227, 19.491], [2.743, 9.154, 18.905], [5.19, 0.418, 19.689], [10.397, 1.338, 17.398], [4.014, 8.673, 21.37], [5.055, 7.046, 19.647], [10.688, 0.183, 19.745], [5.074, 2.111, 17.686], [6.203, 6.913, 15.665], [6.544, 8.67, 21.557], [5.433, 3.418, 21.85], [4.672, 3.066, 15.752], [7.924, 3.188, 19.777], [6.546, 1.667, 21.564], [7.787, 7.077, 19.897], [10.687, 6.919, 21.839], [1.195, 10.103, 18.077], [9.319, 6.922, 23.309], [6.876, -0.083, 23.375], [8.021, 8.67, 22.942], [9.272, 5.171, 21.356], [1.103, 4.984, 18.818], [1.622, 3.419, 23.377], [9.317, -0.078, 23.319], [4.018, 1.666, 21.37], [10.157, 8.76, 18.004], [2.388, 0.998, 15.407], [6.543, 2.963, 15.05], [8.023, 1.668, 22.946], [10.684, -0.078, 21.844], [4.066, 3.415, 23.326], [9.484, 9.092, 16.047], [9.497, 1.863, 19.201], [6.546, 5.17, 21.556], [6.877, 3.423, 23.372], [1.624, 6.916, 23.372], [2.827, 3.756, 19.068], [9.316, 3.421, 23.312], [2.274, 4.888, 14.995], [4.018, 5.165, 21.37], [6.582, 1.755, 19.006], [1.3, 1.67, 21.561], [6.878, 6.921, 23.37], [7.992, 0.174, 19.321], [9.127, 6.127, 13.107], [1.074, 1.513, 13.98], [0.832, 5.4, 13.771], [4.297, 4.75, 17.003], [0.845, 5.185, 16.69], [9.093, 1.804, 16.203], [3.511, 7.861, 19.645], [6.942, 3.52, 13.471], [5.093, 6.585, 13.66], [7.933, 8.054, 17.277], [10.433, 6.381, 19.633], [7.103, 5.257, 13.564], [1.608, 8.033, 13.878], [10.349, 1.931, 11.65], [3.502, 10.612, 12.233], [2.129, 0.943, 11.547], [2.705, 6.362, 19.092], [4.276, 1.208, 15.241], [8.787, 0.332, 15.378], [8.676, 5.844, 16.028], [9.579, 3.378, 15.58], [0.845, 5.465, 10.356]]}, "run_times": ["melt and quench of 2 cells with the learned potential PET-MAD, 64 runs (166 atoms): 2,904 to 7,029 s each on 4 vCPUs (AMD EPYC, Intel Xeon).", "r²SCAN relaxation, 128 runs (166 atoms): 100 to 1,535 s each on 16 vCPUs (AMD EPYC, Intel Xeon).", "HSE06 single point, 4 runs (166 atoms): 404 to 807 s each on 16 vCPUs (AMD EPYC, Intel Xeon)."]}